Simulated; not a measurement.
{"formula": "Sr6Y2Ga4O15", "space_group": "C2", "property": "point defect", "of": {"defect": "Eu on Y's site"}, "method": {"name": "r²SCAN supercell at one k-point, searched from several starting structures in PBEsol, relaxed in VASP, given its energies by single points in our DFT code, corrected for its size, and set against HSE06's band edges", "program": "VASP 6.6.1 for the supercells' structures, with our DFT code for their energies, our DFT code for the band edges and the permittivity, and pydefect 0.10.1 for the correction", "known_error": "Levels of a 4f shell weren't checked against measurement, but in r²SCAN Eu's lay 1.1 and 2.9 eV nearer the valence band, in two crystals, than an empirical model of spectra puts them; formation energies were 0.5 eV off for Schottky and Frenkel pairs, nearly all in halides, and a like calculation of neutral oxygen vacancies was 0.8 eV off. All those tests but the oxygen vacancies' had VASP's energies for the supercells, and not our DFT code's. The cells weren't relaxed again in our DFT code, which would usually change the energies only slightly. A capture's relaxation and emission peak are more sensitive to that."}, "notes": ["Charges from +2 to −2 were calculated, in a supercell of 81 atoms whose images lie 9.7 Å apart. There, at one mean-value k-point, away from Γ, VASP relaxed 18 defect structures with PBEsol, and then, with r²SCAN, the best at each charge that the defect held. A relaxation stops, often at its first step in the second functional, once it is predicted to gain under 4 meV more in the first or 8 meV in the second, and that gain is counted. One that runs out of steps may have up to 50 meV left. The size correction (after Kumagai and Oba) uses a static permittivity of 14 to 26 by axis.", "Where Eu has a partly filled d or f shell, its levels are less sure, since r²SCAN misplaces such a shell. Spin–orbit coupling is left out, though it is strong in the f shell of Eu.", "The remaining notes are on the crystal's structure and ground state.", "The gap in r²SCAN is typically 20 to 30% too narrow, by our tests."], "values": {"host_band_gap_eV": 5.23, "stable_charges": [1, 0, -1], "transition_levels": [{"charges": "+1/0", "above_valence_band_eV": 1.13, "below_conduction_band_eV": 4.11}, {"charges": "0/-1", "above_valence_band_eV": 4.07, "below_conduction_band_eV": 1.16}], "formation_energy_with_fermi_level_at_valence_band_top_eV": {"+1": -1.02, "0": 0.11, "-1": 4.18, "-2": 9.85}, "formation_energy_with_fermi_level_in_mid_gap_eV": 0.11, "growth_for_these_energies": {"favours_the_defect": "most", "chemical_potentials_from_elements_at_0_K_eV": {"Eu": -6.19, "Y": -8.15}, "in_equilibrium_with": ["solid Sr₄Ga₂O₇ (structure by analogy)", "solid Sr₂Ga₂O₅ from the Materials Project", "solid Eu₂O₃"]}, "unpaired_electrons": {"+1": 5, "0": 6, "-1": 7}, "capture_of_a_carrier": {"charge_before": -1, "captures": "hole", "zero_phonon_line_eV": 4.07, "relaxation_energy_eV": null, "mean_phonon_energy_meV": null, "huang_rhys_factor": null, "classical_barrier_to_nonradiative_capture_eV": null, "emission_peak_if_radiative_eV": null, "emission_width_at_300_K_eV": null}}, "structure": {"cell": {"a": 17.705, "b": 5.808, "c": 7.825, "beta": 90.61}, "sites": [["Sr", "2a", 0, 0, 0], ["Sr", "2b", 0, 0.9406, 0.5], ["Sr", "4c", 0.1581, 0.5839, 0.97], ["Sr", "4c", 0.1764, 0.562, 0.503], ["Y", "4c", 0.1569, 0.0553, 0.2458], ["Ga", "4c", 0.0124, 0.51, 0.2348], ["Ga", "4c", 0.1898, 0.0695, 0.7585], ["O", "2a", 0, 0.5402, 0], ["O", "4c", 0.0404, 0.2116, 0.2696], ["O", "4c", 0.0738, 0.6372, 0.6862], ["O", "4c", 0.0919, 0.718, 0.2659], ["O", "4c", 0.1356, 0.0378, 0.9558], ["O", "4c", 0.1631, 0.0563, 0.5302], ["O", "4c", 0.2331, 0.3515, 0.2222], ["O", "4c", 0.2378, 0.3517, 0.7705]], "relaxed_in": "r²SCAN", "starting_structure": "a guess, made by putting other elements into another crystal's structure, and relaxing or resizing it with learned potentials"}, "ground_state": {"method": "r²SCAN", "program": "our DFT code", "energy_above_hull_meV_per_atom": 0, "magnetic_order": "none"}, "notes_on_the_results": {"notes": ["Aligned by the mean electrostatic potential, HSE06's valence-band top lies 0.77 eV below r²SCAN's, and its conduction-band bottom 0.23 eV above r²SCAN's, whose gap is 4.23 eV with the supercell's settings. Unless it is said below, a deep level stays put while those edges move, so its depth changes by that edge's shift.", "The formation energies and levels are from single points in our DFT code with r²SCAN, at the same k-point, on the structures that VASP relaxed: the perfect cell's and the defect's at charges of +1, 0, −1 and −2. The elements' energies are our DFT code's too, as the chemical potentials are. The structures, the spins, the orbitals that decide which states count and the relaxation that follows a capture are VASP's. So are r²SCAN's own gap and band edges above, and the energy by which the perfect crystal traps a carrier, which therefore compares only roughly with the energies here. Any other structure's energy is VASP's, plus the two codes' difference at the nearest of those charges.", "At a charge of 0, with six unpaired electrons and 98% of the atoms' spin on one Eu, it has 6 O at 2.23 to 2.34 Å, where Y had 6 O at 2.20 to 2.30 Å. At a charge of −1, with seven unpaired electrons and 97% of the atoms' spin on one Eu, it has 6 O at 2.30 to 2.42 Å, where Y had 6 O at 2.20 to 2.30 Å. At a charge of +1, with five unpaired electrons and 87% of the atoms' spin on one Eu, it has 6 O at 2.19 to 2.31 Å, where Y had 6 O at 2.20 to 2.30 Å.", "At a charge of −1 the defect can capture a hole from the valence-band top, which frees 4.07 eV. The energy that the atoms then give to phonons is too sensitive to the small forces that were left on the initial structure, so it isn't given, and nor is what follows from it. Any error in HSE06's gap passes into these energies. Transitions within Eu's own d or f shells weren't calculated. The hole is taken from its band's edge, though by this method it first traps itself in this crystal, by 1.14 eV, which would lower the zero-phonon line by as much.", "O₂ is taken as no richer than at 1000 K and 1 bar, and all else is at 0 K. With the Fermi level less than 1.02 eV above the valence-band top, or less than 1.05 eV below the conduction-band bottom, its energy is below zero, so it would form until it had pushed the Fermi level back.", "By this method, the last hole at a charge of +1 is bound hardly more deeply, if at all, than one that traps itself in the perfect crystal, which gains 1.14 eV with its self-interaction avoided. So it may belong or pass to the host, and that charge may not be stable. Each charge's spin was set by Hund's rule. An electron that might trap itself beside it wasn't sought. Only the nearest neighbours are listed, so longer bonds may be left out. HSE06 often makes so wide a gap too narrow, by a few tenths of an eV or, in the widest, by over 2 eV, so levels may lie further from one edge or both than is given, and one just inside the true gap may be missed. The edges' error also passes into the formation energies of charged states, and of those with a shallow or localised carrier."]}, "run_times": {"this_property": ["Our DFT code, r²SCAN single point (27 atoms, 24 k-points): 29 s on 4 vCPUs (AMD EPYC).", "Our DFT code, HSE06 single point with band energies (27 atoms, 15 k-points, bands at 2 k-points): 1.8 min on 16 vCPUs (AMD EPYC).", "Our DFT code, r²SCAN single point with band energies (27 atoms, 50 k-points, bands at 4 k-points): 13 s on 16 vCPUs (AMD EPYC).", "Our DFT code, r²SCAN DFPT Γ-point phonons, permittivity and Born charges with their ground state (27 atoms, 24 k-points, further k-points of its own for the field's response): 2.1 min on 16 vCPUs (AMD EPYC).", "pydefect, finite-size charge corrections, 20 runs: 2 to 3 s each on 4 vCPUs, summing to 48 s.", "Our DFT code, r²SCAN single point, 5 runs (81 atoms, 1 k-point): from 24 s to 95 s (spin-polarised, charged cell) on 4 vCPUs (Intel Xeon), summing to 5.0 min.", "Its runs, timed or not, include those on the perfect crystal, and any on an element, but not those behind its hull of competing phases."]}}